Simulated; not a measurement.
{"property": "core-level binding energies and their shifts (XPS)", "surface": "α-cristobalite SiO₂(101) with 4.9 single silanols per nm²", "species": "IMe (1,3-dimethylimidazol-2-ylidene), after a reaction on the surface. It has become C5H9N2 (with H from the slab, with no bond to the surface). Within the slab 1 O–H bond opened.", "structure_from": "r²SCAN+rVV10 in our DFT code relaxed it, after a search with a learned potential. That search was for the whole adsorbate and met this product on the way, so other products may lie lower, and the barrier to it wasn't calculated. In that functional it lies at -1.76 eV from the clean slab and the free adsorbate.", "series": ["Core levels of the products of the adsorption of IMe on hydroxylated crystalline oxides, changing the oxide", "Core levels of the products of the adsorption of IMe on the metals, nitrides and oxides that meet in selective deposition, changing the surface"], "slab": "The slab was cut from the bulk crystal, with two sheets of tetrahedra. Its lowest layers are held at the bulk's places, and their cut bonds are capped with H. Its top was annealed with the learned potential PET-MAD-S 1.6, and r²SCAN+rVV10 then chose among several forms. Here its cell has 64 O, 32 Si, 24 H, 5 C and 2 N in all, on 1.63 nm², which makes 0.61 of the added species per nm².", "definition": "A binding energy is the energy that takes one electron out of that atom's core shell, with the other electrons relaxed and the nuclei held, as in the main line of an X-ray photoelectron spectrum (XPS). It counts from the clean face's vacuum level, with the substrate's own lines held where they are on the clean face, as spectra are aligned in practice. A measured spectrum counts from the sample's Fermi level, and so lies several eV lower, so it's the distances between the lines here, the substrate's included, that compare with one. A shift is this line less the other, so that a positive one is a higher binding energy. Its initial-state part is the change in the depth of the shell's Kohn–Sham level without a hole, and its final-state part is the rest, which is negative where the hole is better screened. Satellites, multiplets and vibrations are left out.", "method": "Plane-wave PAW DFT in VASP 6.6.1, in r²SCAN, HSE06 and PBEsol, all on that one structure, with a cutoff of 450 eV, real-space projectors, Gaussian smearing of 0.05 eV, the Γ point, and the Coulomb kernel cut off across the vacuum. The PAW files are O, Si_GW, H, C and N_GW. Each energy is the difference of two self-consistent total energies, with and without the hole (ΔSCF). The hole is spherical and has no spin, and the rest of the core is frozen. The runs have no spin. The electron leaves the slab. Our own classical correction turns the thin slab, with a hole in every cell, into a thick solid with one hole. It treats the hole as a charge in a layered dielectric (after Komsa and Pasquarello, Phys. Rev. Lett. 110, 095505, 2013), whose permittivity is the slab's own answer to a field in r²SCAN. With a hole the bands' fillings are held, with few or no empty bands, so VASP's warnings of too few bands and of their order are expected. The energy is minimised until a step gains under 3 meV, or for at most 16 steps (twice, if those still gain over 30), in PBEsol from the ground state's orbitals, and then in each other functional from the last one's. That aims at the state which grows out of the ground state, though where the hole pulls an empty level down, electrons can drift into it. Charges are Bader's, from critic2, and count the hole's own. They're only a rough guide to a shift, since a hole makes its atom's basin swell, and the border between two atoms of one element moves easily. So a species' gain of Bader electrons overstates what the hole draws from the slab, most of all where its atom is bonded to the surface. A bond here is a distance within about 0.4 Å of the sum of two covalent radii.", "scale": "The calculation gives only differences, so each functional is made to match one measured line of each element, which no shift depends on: N 1s at 405.52 eV in NH3 gas (as given by Jana and Herbert, 2023); C 1s at 290.84 eV in CH4 gas (as given by Wang and Chong, 2025); O 1s at 539.9 eV in H2O gas (as given by Ozaki et al., 2016); Si 2p3/2 at 107.1 eV in SiH4 gas (our estimate from the 107.3 eV that Ozaki et al., 2016 give for Si 2p, which we take for the doublet's centre).", "known_errors": "Our lab check was on OH, water and small molecules on oxides, half of them on TiO₂. r²SCAN missed 14 measured shifts between two lines of one element in one sample by 0.30 eV on average, or 11% of their mean size (HSE06 by 0.31 eV and PBEsol by 0.29 eV), and by 1.1 at most, and had the right sign in 14 of the 14 of 0.2 eV or more. It missed 4 distances between lines of unlike elements by 0.34 eV on average, or 0.16% (HSE06 by 0.26 eV and PBEsol by 0.53 eV), and by 0.5 at most. That met our own marks. It had no case like this one, with such a species on this sort of substrate, so these values' errors may be larger. On the molecules by which we chose the PAW files, r²SCAN's shifts differed on average from those of all-electron PySCF, whose whole core relaxes, by 0.04 eV for N (1%; 8 molecules; 0.02 eV in the final-state part alone), 0.05 eV for C (1%; 10 molecules; 0.03 eV in the final-state part alone), 0.03 eV for O (2%; 8 molecules; 0.05 eV in the final-state part alone) and 0.18 eV for Si (7%; 6 molecules; 0.11 eV in the final-state part alone). In tests on a few insulators and semiconductors, a line moved by 0.03 eV on average and 0.16 at most with the holes twice as far apart, at the same coverage (21 holes, in PBEsol); by 0.03 eV on average and 0.10 at most with a thicker slab (9 holes, in PBEsol); by 0.01 eV on average and 0.08 at most with a finer k-mesh (15 holes, in PBEsol); by 0.03 eV on average and 0.13 at most with a cutoff of 600 eV and exact projectors (9 holes, in r²SCAN). Between our thin slabs of one compound, the distance of the substrate's own lines from each other varies by up to about 0.4 eV (0.7 in SrTiO₃). No shift of a surface species from a free molecule was checked against measurements, and such a one also has the error of the face's vacuum level. The lines are for this coverage, and include the field of the species in the other cells. In three PBEsol tests outside metals, a quarter of the coverage moved a line by 0.14 to 0.37 eV, or 14 to 27% of the species' change to the vacuum level. A line also depends on its structure: bonds 0.02 Å shorter moved one molecule's Hf 4f by 0.22 eV.", "substrate": {"about": "Its own lines are of a hole on one atom near the clean slab's middle, which is only 4 Å under its outermost atoms, moved by their initial-state shifts to the mean of that element's atoms there.", "binding_energy_eV": {"Si 2p3/2": {"r²SCAN": 108.64, "HSE06": 108.69, "PBEsol": 108.4}, "O 1s": {"r²SCAN": 537.97, "HSE06": 537.95, "PBEsol": 537.94}}, "electronic_permittivity_in_the_slab's_middle_in_r²SCAN": 2.2, "change_of_the_vacuum_level_from_the_clean_face's_in_r²SCAN_eV": -0.98}, "lines": [{"line": "N 1s", "atom": "N1", "which_is": "N in C5H9N2 (which has no bond to the surface), bonded to 3 C", "atoms_like_it_with_itself": 2, "bond_lengths_ang": {"C": [1.33, 1.37, 1.46]}, "height_over_the_clean_face's_outermost_heavy_atom_ang": 1.4, "binding_energy_eV": {"r²SCAN": 407.7, "HSE06": 407.79, "PBEsol": 407.72}, "shifts": [{"from": "free IMe's N bonded to 3 C", "eV": {"r²SCAN": 1.9, "HSE06": 1.95, "PBEsol": 1.76}, "initial-state_part_in_r²SCAN_eV": 2.55, "final-state_part_in_r²SCAN_eV": -0.65}], "in_r²SCAN": {"bader_charge_without_and_with_the_hole_e": [-1.33, -1.2], "species'_gain_of_bader_electrons_with_the_hole": 0.11, "range_of_the_like_atoms'_initial-state_shifts_from_this_one_eV": [0.0, 0.08], "correction_for_the_hole's_images_already_included_eV": 2.2}}, {"line": "C 1s", "atom": "C2", "which_is": "C in C5H9N2 (which has no bond to the surface), bonded to 3 H and N", "atoms_like_it_with_itself": 2, "bond_lengths_ang": {"H": [1.09, 1.09, 1.09], "N": [1.46]}, "height_over_the_clean_face's_outermost_heavy_atom_ang": 1.3, "binding_energy_eV": {"r²SCAN": 292.46, "HSE06": 292.5, "PBEsol": 292.35}, "shifts": [{"from": "free IMe's C bonded to 3 H and N", "eV": {"r²SCAN": 0.71, "HSE06": 0.73, "PBEsol": 0.62}, "initial-state_part_in_r²SCAN_eV": 1.43, "final-state_part_in_r²SCAN_eV": -0.72}], "in_r²SCAN": {"bader_charge_without_and_with_the_hole_e": [0.33, -0.77], "species'_gain_of_bader_electrons_with_the_hole": 0.08, "range_of_the_like_atoms'_initial-state_shifts_from_this_one_eV": [0.0, 0.27], "correction_for_the_hole's_images_already_included_eV": 2.19}}, {"line": "C 1s", "atom": "C3", "which_is": "C in C5H9N2 (which has no bond to the surface), bonded to H and 2 N", "atoms_like_it_with_itself": 1, "bond_lengths_ang": {"H": [1.09], "N": [1.33, 1.33]}, "height_over_the_clean_face's_outermost_heavy_atom_ang": 1.4, "binding_energy_eV": {"r²SCAN": 292.99, "HSE06": 293.14, "PBEsol": 292.91}, "shifts": [{"from": "free IMe's C bonded to 2 N", "eV": {"r²SCAN": 2.94, "HSE06": 2.9, "PBEsol": 2.73}, "initial-state_part_in_r²SCAN_eV": 3.54, "final-state_part_in_r²SCAN_eV": -0.6}], "in_r²SCAN": {"bader_charge_without_and_with_the_hole_e": [1.0, -0.17], "species'_gain_of_bader_electrons_with_the_hole": 0.1, "correction_for_the_hole's_images_already_included_eV": 2.2}}, {"line": "C 1s", "atom": "C4", "which_is": "C in C5H9N2 (which has no bond to the surface), bonded to H, C and N", "atoms_like_it_with_itself": 2, "bond_lengths_ang": {"H": [1.08], "C": [1.36], "N": [1.37]}, "height_over_the_clean_face's_outermost_heavy_atom_ang": 1.7, "binding_energy_eV": {"r²SCAN": 292.18, "HSE06": 292.26, "PBEsol": 292.17}, "shifts": [{"from": "free IMe's C bonded to H, C and N", "eV": {"r²SCAN": 1.3, "HSE06": 1.31, "PBEsol": 1.2}, "initial-state_part_in_r²SCAN_eV": 1.89, "final-state_part_in_r²SCAN_eV": -0.59}], "in_r²SCAN": {"bader_charge_without_and_with_the_hole_e": [-0.78], "species'_gain_of_bader_electrons_with_the_hole": 0.09, "correction_for_the_hole's_images_already_included_eV": 2.21}}, {"line": "O 1s", "atom": "O5", "which_is": "surface O bonded to Si", "atoms_like_it_with_itself": 1, "bond_lengths_ang": {"Si": [1.58]}, "hydrogen_bonds": ["accepted from O, 1.97 Å from the H", "accepted from O, 2.01 Å from the H"], "height_over_the_clean_face's_outermost_heavy_atom_ang": -0.4, "binding_energy_eV": {"r²SCAN": 535.27, "HSE06": 535.22, "PBEsol": 535.43}, "shifts": [{"from": "the substrate's own line", "eV": {"r²SCAN": -2.71, "HSE06": -2.73, "PBEsol": -2.51}, "initial-state_part_in_r²SCAN_eV": -2.01, "final-state_part_in_r²SCAN_eV": -0.7}], "in_r²SCAN": {"bader_charge_without_and_with_the_hole_e": [-1.55, -0.87], "correction_for_the_hole's_images_already_included_eV": 2.01}}], "agreement_of_the_functionals": {"shifts_whose_sign_they_agree_on": 5, "shifts_whose_sign_they_disagree_on": 0, "their_mean_span": "0.17 eV, or 9% of the shifts' mean size"}, "clean_face's_top_atoms'_binding_energies_in_r²SCAN_eV": ["O bonded to H and Si, 0.3 Å deep: 538.52", "O bonded to 2 Si, 1.3 Å deep: 538.13", "O bonded to 2 Si, 1.9 Å deep: 538.04", "O bonded to 2 Si, 2.9 Å deep: 537.98"], "structure": {"about": "In Å, with z along the outward normal. The atoms with lines are numbered, and the rest of the species and the slab's nearest atoms follow.", "cell_ang": [[12.857, 0.0, 0.0], [-2.052, 12.692, 0.0], [0.0, 0.0, 21.0]], "atoms": ["N1 0.00 0.00 0.00", "C2 -0.51 1.36 -0.13", "C3 1.29 -0.33 -0.05", "C4 -0.75 -1.13 0.22", "O5 2.26 1.71 -1.82", "H 2.07 0.36 -0.34", "C 2.62 -2.42 0.12", "N 1.38 -1.65 0.13", "C 0.12 -2.17 0.30", "H 2.97 -2.57 1.14", "H 2.44 -3.37 -0.36", "H 3.38 -1.88 -0.44", "H -0.04 -3.23 0.41", "H -1.83 -1.10 0.23", "H -1.46 1.32 -0.65", "H -0.63 1.81 0.85", "H 0.22 1.92 -0.72", "Si 1.95 0.92 -3.15", "H 4.19 1.69 -1.41", "H 1.90 3.66 -1.56", "O -3.56 -1.33 -1.33", "O 0.11 -4.72 -1.43", "O -2.14 0.27 -2.77", "O 1.49 -2.88 -2.76", "O 2.47 1.80 -4.45", "O 5.71 -1.74 -1.71", "O 2.70 -0.55 -3.23", "H 5.58 -0.79 -1.61", "O 0.39 0.49 -3.44", "O 5.18 1.68 -1.48", "H -4.36 -1.83 -1.16", "H -0.68 4.66 -1.51", "O 1.61 4.61 -1.53", "O -1.03 2.62 -3.36", "O 4.37 3.36 -3.31", "H 0.20 -5.69 -1.46", "Si -1.08 1.05 -3.73", "Si 3.18 3.25 -4.39", "O 3.99 -2.76 -3.53", "Si 0.28 -3.95 -2.86", "Si 2.54 -2.08 -3.71"]}, "run_times": ["the ground state of a slab in VASP, in PBEsol and then r²SCAN and then HSE06, with its answer to a field (127 atoms): 2,577 s on 16 vCPUs (AMD EPYC).", "a core hole of a slab in VASP, in PBEsol and then r²SCAN and then HSE06, 5 runs (127 atoms): 642 to 766 s each on 16 vCPUs (AMD EPYC)."]}